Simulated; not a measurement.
{"formula": "Ca2InN", "space_group": "Cmcm", "property": "Seebeck coefficient against doping and temperature", "of": {"carriers": "electrons"}, "method": {"name": "Boltzmann equation at a constant relaxation time, on HSE06's bands with spin–orbit coupling, as our own script fitted them to its levels and r²SCAN's", "program": "The DFT code and BoltzTraP2 26.3.1", "known_error": "In our tests on five undoped semimetals at 300 K, it had the wrong sign in two, and missed the measured coefficients by 8 to 79 μV/K, while it gave another, Fe₂VAl, a false gap of about 1 eV. In later tests with the DFT code on ScAs and WSi₂, whose bands overlap by over 1 eV, it had the right signs, and missed their small coefficients by up to 7 μV/K. Our only test on a doped crystal whose bands overlap by over 0.1 eV in r²SCAN was Cu₃SbSe₄, which is really a semiconductor, and there it missed measured coefficients by up to 370 μV/K. Our checks add no k-points between the lines that a note describes, so a value can occasionally be off by several times what they show, above all where many bands cross near an edge, as in a supercell."}, "notes": ["Each mass is that of one parabolic band with as many electrons and the same conductivity or Seebeck coefficient. Those are of the electrons alone, and count the undoped crystal's own among them.", "While one sign of carrier conducts, the coefficient depends on how the relaxation time changes with energy, and not on its length. The second set of values has scattering in proportion to the density of states, which in doped crystals missed measurements by more, nearly always falling short, and sometimes had the wrong sign. Among undoped semimetals it had the measured sign in CoSi, NbP, NbAs, TaAs and ScAs, but on r²SCAN's bands not in Fe₂VAl.", "Doping only moves the Fermi level in the static crystal's bands, which is crude at 10²¹ per cm³. Phonon drag and polarons are left out, and whether the crystal can be so doped or so heated isn't calculated."], "caution": "Some of these results are doubtful; see the notes after them.", "structure": {"cell": {"a": 3.484, "b": 20.298, "c": 4.972}, "sites": [["Ca", "4c", 0, 0.1217, 0.25], ["Ca", "4c", 0, 0.281, 0.25], ["In", "4c", 0, 0.4617, 0.25], ["N", "4c", 0, 0.6995, 0.25]], "relaxed_in": "r²SCAN", "starting_structure": "a measured one from the Crystallography Open Database"}, "values": {"net_doping_per_cm3": [1e+18, 1e+19, 1e+20, 1e+21], "seebeck_coefficient_microvolt_per_K": {"300 K": [15, 15, 16, 1], "600 K": [19, 19, 18, 1], "900 K": [17, 17, 16, -1]}, "seebeck_coefficient_with_scattering_by_density_of_states_microvolt_per_K": {"300 K": [-5, -6, -10, -24], "600 K": [-16, -16, -19, -35], "900 K": [-24, -24, -26, -40]}, "seebeck_coefficient_by_axis_microvolt_per_K": {"a": {"300 K": [14, 14, 14, 2], "600 K": [16, 16, 16, 2], "900 K": [14, 14, 13, -2]}, "b": {"300 K": [null, null, null, null], "600 K": [null, null, null, null], "900 K": [null, null, null, null]}, "c": {"300 K": [17, 17, 17, -2], "600 K": [21, 21, 20, -3], "900 K": [19, 19, 18, -1]}}, "conductivity_over_relaxation_time_1e18_per_ohm_m_s": {"300 K": [140, 140, 130, 110], "600 K": [140, 140, 130, 120], "900 K": [140, 140, 140, 130]}, "conductivity_over_relaxation_time_by_axis_1e18_per_ohm_m_s": {"a": {"300 K": [270, 270, 270, 230], "600 K": [270, 270, 270, 250], "900 K": [280, 270, 270, 260]}, "b": {"300 K": [null, null, null, null], "600 K": [null, null, null, null], "900 K": [null, null, null, null]}, "c": {"300 K": [130, 130, 130, 110], "600 K": [130, 130, 130, 120], "900 K": [140, 140, 130, 130]}}, "undoped_seebeck_coefficient_microvolt_per_K": {"300 K": 15, "600 K": 19, "900 K": 17}, "undoped_seebeck_coefficient_with_scattering_by_density_of_states_microvolt_per_K": {"300 K": -5, "600 K": -16, "900 K": -24}, "undoped_seebeck_coefficient_by_axis_microvolt_per_K": {"a": {"300 K": 14, "600 K": 16, "900 K": 14}, "b": {"300 K": null, "600 K": null, "900 K": null}, "c": {"300 K": 17, "600 K": 21, "900 K": 19}}, "undoped_conductivity_over_relaxation_time_1e18_per_ohm_m_s": {"300 K": 140, "600 K": 140, "900 K": 140}, "undoped_conductivity_over_relaxation_time_by_axis_1e18_per_ohm_m_s": {"a": {"300 K": 270, "600 K": 270, "900 K": 280}, "b": {"300 K": null, "600 K": null, "900 K": null}, "c": {"300 K": 130, "600 K": 130, "900 K": 140}}, "undoped_carriers_of_each_sign_per_cm3": {"300 K": 9.5e+20, "600 K": 9.9e+20, "900 K": 1e+21}, "fermi_level_above_the_conduction_band_bottom_eV": {"300 K": [0.33, 0.33, 0.34, 0.44], "600 K": [0.34, 0.34, 0.34, 0.45], "900 K": [0.34, 0.34, 0.35, 0.46]}, "conductivity_mass_in_electron_masses": {"300 K": [0.44, 0.44, 0.45, 0.5], "600 K": [0.46, 0.46, 0.46, 0.49], "900 K": [0.47, 0.47, 0.47, 0.48]}, "seebeck_mass_in_electron_masses": {"300 K": [0.67, 0.67, 0.65, 0.81], "600 K": [0.76, 0.76, 0.76, 0.86], "900 K": [0.82, 0.82, 0.82, 0.87]}, "highest_power_factor_over_relaxation_time_1e10_W_per_m_K2_s": {"900 K": null}, "doping_at_that_power_factor_per_cm3": {"900 K": null}, "seebeck_coefficient_at_that_power_factor_microvolt_per_K": {"900 K": null}, "overlap_of_these_bands_eV": 0.75}, "ground_state": {"method": "r²SCAN", "program": "dft", "energy_above_hull_meV_per_atom": 0, "magnetic_order": "none"}, "notes_on_the_results": {"notes": ["The bands are r²SCAN's, corrected by a fit to HSE06's own levels at 46 k-points. Near the edges the fit misses a point that is left out of it by about 5 meV, on average.", "The bands have an overlap of 0.75 eV. A narrow gap or an overlap can change much with the method, and these results with it.", "Within 0.3 eV of their bottom, the conduction bands have minima at a point near k = (0.5, 0.5, 0.32) (2 valleys). Here k is in the reciprocal axes of the conventional cell. Valleys with a barrier of under 15 meV between them count as one. Where two bands cross, the interpolation can make the crossing look like a valley.", "The sums count the calculated bands' states within 1.2 eV of the band edges, with BoltzTraP2's limit on the Fermi function's argument (fd._FD_XMAX) set to 60. For the second set, our script finds the mean squared velocity at each energy in bins of 0.005 meV, on up to eight randomly shifted k-meshes.", "BoltzTraP2 interpolated the bands from 1,035 k-points that symmetry leaves distinct, and misses further points in and around the overlap by about 6 meV. The crystal's lattice planes lie up to 10.1 Å apart, so each k-point near a band edge was put on a line of 16 across the zone, at right angles to those planes. As a check, the sums were repeated with lines of half as many, and with a Fourier series that is smoother from one line to the next, and on a coarser mesh of the interpolated bands, each time with other random shifts. That changes the given tables of Seebeck coefficients and conductivities by 2% or less, with a coefficient's size taken as at least 86 μV/K and at most 500. Any that it changes by over 5%, or doesn't give, is null, as is an axis's coefficient wherever its conductivity is. So is any mass or power factor that rests on one, or itself changes by over 10%, or whose best doping isn't settled. The values along an axis are null wherever it conducts under 2% as well as the best, since the fit's errors of a few meV can exceed the bands' own dispersion along it.", "If the real crystal has a gap, even HSE06 may leave it too narrow or closed, since the structure was relaxed without one, which can move the bonds that set it.", "The undoped crystal's own electrons and holes change the coefficient by 10 μV/K or more up to 10²¹ per cm³ at 300 K, up to 10²¹ at 600 K and up to 10²¹ at 900 K, and the second set's often at heavier doping and lower temperature too. Those values, of which some even have their sign reversed, hang on the overlap, and on giving electrons and holes the same relaxation time.", "The undoped values hang on the overlap, and the coefficient above all on the assumption that electrons and holes have the same relaxation time. At 300, 600 and 900 K the two sets disagree even in its sign, so the bands alone don't settle it.", "The values without an axis are for grains of all orientations side by side. It can conduct under 5% as well along b as it does at best, so the coefficient there is of little use, and a few carriers of the other sign can set it.", "The highest power factor is sought among the dopings of 10¹⁷ to 10²¹ per cm³ that give the coefficient the carriers' own sign, and leave the Fermi level within 0.5 eV of the overlap. At 300 and 600 K there is no such doping."]}, "run_times": {"this_property": ["r²SCAN+SOC single point with band energies, 13 runs (8 atoms, 336 k-points): from 18 s (bands at 12 k-points) to 66 s (bands at 142 k-points) on 16 vCPUs, summing to 7.2 min.", "Gaussian-process model of a hybrid's correction to the bands, 3 runs: 1 s each on 4 vCPUs (Intel Xeon), summing to 3 s.", "HSE06+SOC single point with band energies, 2 runs (8 atoms, 36 k-points, light settings): 6.0 min (bands at 15 k-points) and 7.4 min (bands at 19 k-points) on 16 vCPUs (AMD EPYC).", "BoltzTraP2, band interpolation and Boltzmann transport, 4 runs (8 atoms, 8 bands): from 38 s to 1.7 min (both of those: 1,035 irreducible k-points) on 4 vCPUs (AMD EPYC), summing to 5.1 min.", "BoltzTraP2, band interpolation and search for valleys (8 atoms, 8 bands, 616 irreducible k-points): 37 s on 4 vCPUs (AMD EPYC).", "Together these used 5.9 vCPU-hours."]}}